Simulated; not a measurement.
{"material": "amorphous Hf₅₂Al₄₈ oxynitride with 50% N", "nominal_atomic_percent": {"Al": 19.93, "Hf": 21.59, "N": 29.24, "O": 29.24}, "how_its_cells_were_made": "The learned potential PET-MAD-S 1.6 cooled 6 melts of about 100 atoms (starting temperature 4000 to 4400 K) at 89 to 97 K/ps, with its pressure corrected to DFT's, to 45% of their starting temperature, and then to 300 K in a few ps. VASP, in r²SCAN+rVV10 without spin, then relaxed each glass's atoms and volume at 0 K. Springs kept the hot anions from pairing. So fast a quench leaves more disorder than a real glass has, and the composition may really crystallise or unmix.", "cell": "Number 6 of 6. One cell's values scatter about the glass's.", "atoms_in_the_cell": {"Al": 20, "Hf": 22, "N": 30, "O": 29}, "structure": {"method": "A learned potential's quench, last relaxed in r²SCAN+rVV10 by our DFT code.", "cubic_cell_side_angstrom": 10.838, "positions_angstrom": {"Al": [[6.37, 5.75, 5.94], [4.94, 10.29, 2.89], [5.53, 7.29, 10.17], [4.6, 6.58, 2.0], [9.88, 1.55, 4.96], [6.88, 1.03, 2.12], [5.38, 3.1, 7.05], [9.26, 4.17, 6.73], [7.42, 3.77, 4.17], [5.19, 1.71, 4.77], [7.97, 6.48, 2.76], [4.06, 3.37, 0.99], [3.17, 8.65, 1.01], [7.09, 4.65, 8.59], [5.35, 10.46, 10.68], [2.87, 3.61, 9.04], [7.16, 8.53, 1.44], [9.04, 3.23, 2.15], [8.89, 7.02, 7.44], [5.63, 1.95, 9.44]], "Hf": [[6.69, 4.55, 0.82], [0.41, 3.8, 0.15], [10.81, 9.01, 8.2], [3.31, 6.93, 7.52], [0.54, 7.23, 5.21], [3.93, 4.43, 3.91], [10.68, 4.55, 3.92], [9.01, 6.15, 10.21], [8.02, 0.93, 7.01], [0.13, 1.46, 8.24], [2.05, 6.54, 10.23], [8.39, 2.2, 10.23], [5.84, 8.63, 6.95], [8.11, 9.68, 9.55], [1.51, 10.19, 3.43], [1.68, 2.31, 2.99], [1.69, 4.48, 6.4], [7.7, 9.42, 4.42], [3.61, 8.07, 4.68], [3.16, 9.88, 8.62], [10.36, 0.51, 1.19], [10.62, 7.65, 1.72]], "N": [[9.18, 7.95, 9.08], [2.65, 5.35, 8.5], [10.19, 8.04, 6.61], [8.55, 1.56, 1.5], [2.36, 6.37, 5.82], [3.94, 7.04, 0.37], [9.5, 10.78, 8.3], [6.7, 5.82, 10.06], [8.65, 7.35, 1.21], [10.5, 1.93, 10.2], [0.14, 3.32, 2.06], [1.74, 8.81, 4.83], [0.72, 1.02, 4.28], [1.95, 8.08, 8.76], [6.4, 8.88, 10.67], [8.72, 4.06, 0.15], [0.17, 5.91, 0.01], [9.7, 2.32, 6.81], [6.95, 10.0, 2.64], [1.83, 3.93, 4.38], [5.67, 2.91, 0.21], [9.22, 3.03, 4.06], [8.82, 5.28, 8.18], [2.49, 3.69, 0.02], [8.61, 0.21, 5.22], [7.13, 2.72, 8.53], [7.9, 4.68, 2.61], [10.8, 6.5, 3.32], [10.71, 5.08, 5.94], [3.64, 9.02, 2.73]], "O": [[3.79, 9.15, 6.81], [3.62, 2.83, 2.64], [5.78, 9.19, 5.0], [5.24, 0.48, 1.43], [4.92, 7.81, 8.6], [6.99, 0.6, 10.22], [4.29, 3.13, 5.54], [4.91, 6.92, 6.01], [7.29, 7.2, 6.69], [5.85, 4.9, 4.44], [8.28, 7.58, 4.06], [4.81, 4.82, 1.86], [9.56, 10.0, 0.1], [4.76, 0.38, 9.11], [6.13, 1.64, 6.27], [1.51, 8.13, 0.78], [1.57, 2.98, 7.95], [6.28, 7.09, 2.18], [3.64, 6.41, 3.46], [5.79, 4.82, 7.35], [3.61, 9.79, 10.63], [4.34, 2.83, 8.47], [1.55, 0.66, 1.69], [7.82, 4.57, 5.75], [4.21, 0.47, 4.11], [10.64, 9.59, 2.52], [1.44, 10.73, 8.17], [6.43, 2.21, 3.54], [7.05, 9.98, 7.72]]}}, "density": {"method": "The volume that VASP's r²SCAN+rVV10 gave after the learned potential's quench.", "known_error": "It was 4% from the measured density (root mean square) in 45 oxide glasses and dense films.", "g_per_cm3": 6.98}, "thermal_conductivity": {"method": "Calculated by the harmonic theory of Allen and Feldman, in r²SCAN+rVV10 without spin, by our plane-wave PAW DFT code. That relaxed the cell's atoms again at its volume, to 0.003 eV/Å, and found its force constants by perturbation theory, at 500 eV and Γ. They were interpolated to 4×4×4 wavevectors, with the long-ranged forces of the Born charges. A mode's diffusivity sums its couplings to the others by the heat flux, and we gave that sum's delta function a Gaussian's standard deviation of 1.3 meV, which is four spacings of the lower half of the modes. The modes have Bose–Einstein statistics, and the structure is frozen at every temperature. Anharmonicity, the long free paths of sound waves, any electrons' heat and a film's interfaces are left out.", "known_error": "It usually reads low, and it failed its check on films. For about 55 bulk oxide glasses at room temperature, it gave a median 0.8 of the measured value, and 0.65 to 1.1 for eight in ten. About a quarter of those were measured as diffusivities, which we multiplied by our own heat capacities. For 19 oxide and nitride films the median was 0.8 too, but that range was 0.5 to 1.6, and it predicted the changes between one laboratory's films no better than assuming none. In–Zn and In–Ga–Zn oxides read 0.45 to 0.75, and no oxide of Hf or Zr could be checked. Other temperatures are nearly unchecked, and the cold values can be much lower still, as Si₃N₄'s was at 100 K.", "at_300_k_w_per_m_k": 0.762, "along_x_y_and_z_at_300_k_w_per_m_k": [0.659, 0.85, 0.778], "by_temperature_w_per_m_k": {"100 K": 0.333, "150 K": 0.478, "200 K": 0.598, "250 K": 0.692, "300 K": 0.762, "400 K": 0.855, "500 K": 0.909, "600 K": 0.942}}, "dielectric_response": {"method": "Perturbation theory in r²SCAN+rVV10 by our DFT code, on a shifted 2×2×2 mesh, with the ions' part from the harmonic modes at Γ. One soft mode can dominate that part in a cell.", "known_error": "These weren't themselves checked against measurements. In 356 oxide cells both constants were a median 2% above those of a method in VASP, whose static constant erred by about 25% against measured oxides. That one was 1.6 to 1.8 times too high for five of nine films with much La or Zr, and only 0.4 to 0.6 of the four highest measured constants, those of Nb₂O₅, SrTa₂O₆, LaLuO₃ and a bismuth borate.", "electronic_dielectric_constant": 4.74, "static_dielectric_constant": 15.7, "mean_born_charges_e": {"Al": 2.86, "Hf": 4.44, "N": -2.86, "O": -2.38}}, "run_times": ["r²SCAN+rVV10 relaxation, perturbation theory with a field and Allen–Feldman sums in our DFT code (101 atoms): 741 s on 16 vCPUs (AMD EPYC)."]}